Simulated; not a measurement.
{"formula": "Zr2Ir5Ga", "space_group": "Pbam", "property": "Mössbauer parameters", "of": {"nucleus": "193Ir"}, "method": {"name": "r²SCAN", "program": "dft", "known_error": "These runs use's own PAW data, which differ from the ground state's."}, "notes": ["Spin–orbit coupling is left out, which can move the gradients at and beside Ir. In our tests it moved some heavy elements' by next to nothing, and Bi's in Bi₂Se₃ by over half."], "structure": {"cell": {"a": 5.559, "b": 11.067, "c": 4.051}, "sites": [["Zr", "4g", 0.2027, 0.1358, 0], ["Ir", "2b", 0, 0, 0.5], ["Ir", "4g", 0.2055, 0.3854, 0], ["Ir", "4h", 0.0445, 0.7528, 0.5], ["Ga", "2d", 0, 0.5, 0.5]], "relaxed_in": "r²SCAN", "starting_structure": "a guess, made by putting other elements into another crystal's structure, and relaxing or resizing it with learned potentials"}, "values": {"sites": {"Ir1": {"isomer_shift_mm_per_s": 0.31, "quadrupole_splitting_mm_per_s": 1.88, "Vzz_1e21_V_per_m2": 12.1, "asymmetry": 0.19, "Vzz_axis": "at 58° to its shortest bond (to Ir)"}, "Ir2": {"isomer_shift_mm_per_s": 0.14, "quadrupole_splitting_mm_per_s": 2.02, "Vzz_1e21_V_per_m2": 13.0, "asymmetry": 0.23, "Vzz_axis": "at 50° to its shortest bond (to Ga)"}, "Ir3": {"isomer_shift_mm_per_s": 0.46, "quadrupole_splitting_mm_per_s": -1.1, "Vzz_1e21_V_per_m2": -7.11, "asymmetry": 0.04, "Vzz_axis": "at 73° to its shortest bond (to Zr)"}}, "mean_isomer_shift_mm_per_s": 0.3}, "ground_state": {"method": "r²SCAN", "program": "dft", "energy_above_hull_meV_per_atom": 0, "magnetic_order": "none"}, "notes_on_the_results": {"notes": ["The parameters are for atoms at rest. Velocities are for the γ ray of 73 keV. The splitting has the sign of eQVzz, for the ground level's tabulated quadrupole moment Q of +751 mb (Stone, IAEA, INDC(NDS)-0833, 2021). A site's number counts its element's sites in the structure's order.", "By Löwdin's projections in the DFT code, Ir1's d orbitals hold 8.00 electrons, and dxy + dx²−y² − (dxz + dyz)/2 − dz² is −0.12, with z along the axis of Vzz; Ir2's d orbitals hold 8.01 electrons, and dxy + dx²−y² − (dxz + dyz)/2 − dz² is −0.02, with z along the axis of Vzz; Ir3's d orbitals hold 7.97 electrons, and dxy + dx²−y² − (dxz + dyz)/2 − dz² is +0.04, with z along the axis of Vzz. These counts move charge from anions to cations, so they compare only between sites with like neighbours, and to about 0.03 electron. A positive imbalance makes Vzz more positive, but uneven p orbitals, which aren't counted, often outweigh it.", "The isomer shift is against Ir metal, from the density at the nucleus by a straight line that is fitted to the measured shifts of 7 sites. So few sites make the known error itself unsure, and five of them are complex ions, which we calculated in salts of our own choice."]}, "run_times": {"this_property": ["r²SCAN single point with electric field gradients (16 atoms, 704 k-points): 2.2 min on 4 vCPUs (Intel Xeon).", "r²SCAN single point with electric field gradients on a coarser k-mesh as a check (16 atoms, 378 k-points): 1.9 min on 4 vCPUs (Intel Xeon).", "r²SCAN single point (16 atoms, 378 k-points): 24 s on 16 vCPUs (AMD EPYC).", "Together these used 23 vCPU-minutes."]}}